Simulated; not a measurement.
{"formula": "Nb2Cr4Si5", "space_group": "Ibam", "property": "surface energy and work function", "of": {"face": "(1 1 0)", "terminations": ["Si, with Si at 0.19 Å beneath it as cut", "Si, with Si at 0.43 Å and 3 Cr at 0.74 Å beneath it as cut"]}, "method": {"name": "r²SCAN on a slab", "program": "dft", "known_error": "In our r²SCAN tests on four faces of Fe and Ni, work functions were 0.25 to 1.0 eV too low, and Fe's mean surface energy matched measurement; other magnets' are untested."}, "notes": ["The slab was started in the crystal's magnetic order, and no other was tried at the face.", "The surface stress is rough: in our test on one face of a metal, it went from 0.8 to 1.9 N/m with the mesh and the thickness.", "The moments are sizes, for each element's outermost atoms, however deep those lie. Each is within a sphere whose radius is about 0.4 of its atom's shortest bond, so a change in that bond at the face changes the value by that alone.", "The cut breaks 28.2 Cr–Si (2.34 to 2.80 Å), 9.4 Cr–Cr (3.01 to 3.04 Å), 9.4 Nb–Cr (3.18 to 3.19 Å), 7.1 Nb–Si (2.57 to 2.63 Å) and 7.1 Si–Si (2.35 to 2.73 Å) bonds per nm², for the two new faces together.", "The slab's two sides differ, so its energy and stress are their means, and any pair of numbers is in the order of the terminations.", "The slab is bare and stoichiometric. A learned potential (PET-OMat) chose its cut and starting positions, from which r²SCAN relaxed it, with its middle held. A reconstruction may have been missed, and no other thickness was tried.", "The remaining notes are on the crystal's structure and ground state.", "r²SCAN can give a metal moments that are too large, or that the real one lacks, and can choose the wrong order."], "caution": "The crystal's structure or ground state is in some doubt; see the notes after the results.", "values": {"mean_surface_energy_J_per_m2": 1.93, "work_function_eV": [4.96, 4.96], "mean_tensile_surface_stress_averaged_over_directions_N_per_m": 1.7, "outer_atoms_move_out_from_slab_middle_A": [{"Si": 0.11}, {"Si": -0.08}], "moment_within_spheres_of_topmost_atoms_μB": [{"Cr": 2.18}, {"Cr": {"least": 2.48, "greatest": 2.81}}], "their_moment_within_spheres_in_the_crystal_μB": [{"Cr": 1.62}, {"Cr": 1.62}]}, "structure": {"cell": {"a": 7.502, "b": 15.818, "c": 4.86}, "sites": [["Nb", "8j", 0.1211, 0.1423, 0], ["Cr", "8g", 0, 0.3085, 0.25], ["Cr", "8j", 0.2445, 0.4388, 0], ["Si", "4a", 0, 0, 0.25], ["Si", "8j", 0.0786, 0.564, 0], ["Si", "8j", 0.2065, 0.7876, 0]], "relaxed_in": "r²SCAN", "starting_structure": "a calculated one from the Materials Project", "slab": {"atoms": 44, "thickness_A": 13.6, "surface_cell": {"a": 4.86, "b": 9.07, "gamma": 105.4}}}, "ground_state": {"method": "r²SCAN", "program": "dft", "energy_above_hull_meV_per_atom": 0, "magnetic_order": "antiferromagnetic"}, "notes_on_the_results": {"notes": ["The remaining notes are on the crystal's structure and ground state.", "In its magnetic order, a distortion strains the crystal by up to 0.2% and shifts atoms by up to 0.04 Å, which is averaged out in the structure that is given."]}, "run_times": {"this_property": ["The learned potential PET-OMat, first guess at the structure, which DFT may not use (22 atoms): 15 s on 4 vCPUs (Intel Xeon).", "The learned potential PET-OMat, screening and relaxations of candidate slabs, 5 runs: from 83 s (at most 96 atoms, 1 face) to 5.8 min (at most 96 atoms, 12 faces) on 16 vCPUs, summing to 15 min.", "r²SCAN relaxation in a fixed cell, 5 runs (spin-polarised, cell with vacuum): from 6.0 min (66 atoms, 20 k-points, 7 steps) to 25 min (88 atoms, 20 k-points, 12 steps) on 16 vCPUs (AMD EPYC), summing to 59 min.", "r²SCAN relaxation in a fixed cell (44 atoms, 32 k-points, spin-polarised, cell with vacuum, 6 steps): 10 s on one H100 GPU.", "r²SCAN single point, 9 runs (spin-polarised): from 3.1 min (22 atoms, 672 k-points) to 17 min (88 atoms, 48 k-points, cell with vacuum) on 16 vCPUs (AMD EPYC), summing to 66 min.", "r²SCAN single point, 2 runs (spin-polarised): 13 s (22 atoms, 720 k-points) and 21 s (44 atoms, 432 k-points) on one H100 GPU.", "Together these used 37 vCPU-hours and 45 s of an H100.", "These runs were for 6 cuts of its faces together."]}}